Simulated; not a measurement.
{"material": "amorphous Sn₈Te₈₅S₇", "family": "selector and phase-change alloys", "design": {"base": "Te", "second": "Sn", "second_percent": 8, "third": "S", "third_percent": 7, "fourth": null, "fourth_percent": 0}, "nominal_atomic_percent": {"S": 7.0, "Sn": 8.0, "Te": 85.0}, "method": "One cell of this glass, which learned potentials quenched from the melt and DFT then relaxed. One cell's values scatter about the glass's. The melts were cooled under a load, which was chosen to bring six trial glasses near their measured densities. So fast a quench leaves more disorder than a real glass has, and the composition may really crystallise or unmix. VASP then calculated the cells in r²SCAN+rVV10 at one k-point, without spin. A learned potential proposes how the ions follow a strain or a field, and directions in which it slides are pinned. That can leave one cell's modulus a fifth too high. The moduli are Voigt's averages, an upper bound. Neighbours are counted within 0.4 Å of the sum of their covalent radii but not across four-membered rings, and their means are over the atoms. The mean bond length averages each kind of bond's median. The formation energy is from the elements' crystals and molecules, with no correction. The electrons' responses are plain r²SCAN's. The spectrum is of independent electrons on a finer mesh, with the empty bands raised by HSE06's shift. Tauc's line is fitted where α is 100,000 to 400,000 per cm. The index is at 1550 nm, from that spectrum alone. The index leaves out the defects' absorption, below the Tauc gap or under 0.25 eV in r²SCAN. A nearly gapless cell's index can be a fifth from the others'.", "check_against_measurements": {"summary": "Against measurements on chalcogenide films and glasses, this method's mean error, and its root-mean-square error in a change, were: density 3% low and 4% (32 cases, and 1 with no value); Young's modulus 14% low and 20% (32 cases); index 7% high and 11% (18 cases); dielectric constant κ 4% high and 24% (8 cases, and 2 with no value); Tauc gap 22% low and 29% (27 cases). Over amorphous materials of all sorts, they were 1% high and 2% for 50 bond lengths, and 1% high and 13% for 53 coordination numbers. Between like materials the Tauc gap did no better than predicting no change. There were too few cases to judge dielectric constant κ. No formation energy or thermal conductivity was compared.", "properties": {"density": {"bar": "met", "least_change_taken_as_resolved": "10%"}, "Young's modulus": {"bar": "missed, with an error in a change of 20%, against a bar of 13% and 44% for predicting no change", "least_change_taken_as_resolved": "22%"}, "refractive index": {"bar": "missed, with an error in a change of 11%, against a bar of 3.5% and 22% for predicting no change", "least_change_taken_as_resolved": "13%"}, "mean bond length": {"bar": "missed, with an error in a change of 2.7% among films, against a bar of 2% and 22% for predicting no change", "least_change_taken_as_resolved": "4%"}, "mean coordination number": {"bar": "missed, with an error in a change of 13% (15% among films), against a bar of 10% and 69% for predicting no change", "least_change_taken_as_resolved": "17%"}}, "failed": {"Tauc gap, between like materials": "an error in a change of 29%, against a bar of 9% and 24% for predicting no change"}}, "atoms_in_the_cell": {"S": 7, "Sn": 8, "Te": 85}, "density_g_per_cm3": 5.738, "mean_coordination": 2.74, "mean_bond_length_angstrom": 2.881, "formation_energy_ev_per_atom": 0.056, "failures": ["It gave no elastic constants. The learned potential, which proposes the ions' moves, kept sliding into other minima."], "structure_from_the_learned_potential": {"cubic_cell_side_angstrom": 14.912, "positions_angstrom": {"S": [[0.305, 9.893, 5.114], [11.356, 4.889, 13.318], [12.918, 4.145, 5.132], [1.032, 6.117, 3.748], [0.138, 3.27, 7.921], [14.343, 6.719, 6.782], [11.707, 4.131, 8.498]], "Sn": [[14.342, 7.913, 4.024], [13.031, 2.861, 2.541], [12.634, 2.233, 6.951], [0.511, 4.649, 5.736], [1.791, 1.211, 7.574], [0.887, 7.951, 8.532], [13.712, 3.822, 10.143], [11.793, 5.972, 6.703]], "Te": [[3.208, 8.592, 2.261], [2.344, 12.362, 10.643], [4.404, 2.656, 7.282], [7.666, 11.355, 6.422], [7.557, 4.383, 11.985], [11.375, 10.11, 5.965], [11.597, 11.898, 8.237], [6.403, 13.174, 0.467], [6.2, 14.087, 10.953], [13.585, 6.381, 0.462], [12.577, 1.236, 14.805], [10.195, 2.081, 3.062], [2.75, 13.656, 5.752], [6.336, 1.64, 1.617], [9.256, 4.741, 14.648], [0.74, 3.376, 13.374], [0.789, 4.63, 0.971], [1.09, 11.922, 7.876], [1.497, 2.205, 4.47], [3.493, 0.393, 13.755], [4.328, 2.977, 10.755], [1.705, 9.603, 13.302], [2.136, 1.306, 10.632], [9.414, 2.151, 6.019], [5.505, 8.057, 4.162], [10.612, 10.628, 12.324], [6.805, 4.57, 1.97], [6.846, 14.17, 6.87], [11.457, 10.126, 1.556], [13.706, 6.877, 10.611], [8.432, 13.696, 13.527], [10.333, 4.813, 2.425], [13.876, 10.261, 12.798], [4.311, 5.724, 13.906], [5.135, 14.22, 4.432], [6.853, 8.191, 12.351], [3.168, 9.54, 10.585], [10.149, 7.867, 0.416], [9.592, 6.437, 10.329], [5.204, 2.467, 4.615], [5.476, 11.297, 4.466], [5.442, 2.456, 13.284], [7.531, 7.674, 2.236], [6.485, 10.988, 11.547], [8.502, 13.702, 2.578], [13.418, 11.485, 4.588], [10.676, 14.306, 6.838], [6.332, 7.796, 8.256], [2.311, 5.581, 9.523], [10.94, 8.086, 8.51], [12.251, 1.039, 10.25], [3.407, 5.354, 6.743], [14.261, 12.862, 11.59], [8.904, 5.151, 5.802], [1.08, 13.163, 3.146], [2.955, 12.136, 13.552], [11.382, 7.345, 12.73], [4.781, 8.537, 14.288], [7.918, 8.41, 5.959], [11.142, 13.8, 4.115], [9.191, 2.173, 11.587], [8.933, 10.933, 2.828], [12.072, 13.443, 0.844], [14.04, 10.282, 8.869], [11.57, 7.583, 4.218], [6.968, 10.234, 0.857], [14.453, 8.844, 1.307], [8.189, 2.06, 8.754], [4.741, 6.86, 10.769], [9.17, 1.325, 14.402], [14.672, 12.581, 0.609], [1.032, 6.384, 12.188], [2.796, 8.406, 6.309], [3.347, 11.37, 2.207], [7.826, 5.111, 8.377], [8.585, 14.14, 9.334], [4.066, 5.114, 1.674], [0.442, 0.832, 14.591], [14.323, 14.479, 8.963], [3.601, 1.058, 1.571], [4.592, 13.701, 8.605], [4.45, 9.983, 7.928], [14.108, 0.611, 4.239], [11.46, 13.402, 11.672], [8.862, 10.758, 10.14]]}}, "structure_relaxed_by_dft": {"cubic_cell_side_angstrom": 15.152, "positions_angstrom": {"S": [[0.228, 9.951, 5.295], [11.723, 5.159, 13.532], [13.176, 4.198, 5.291], [0.991, 6.183, 3.841], [0.14, 3.042, 7.923], [14.649, 6.674, 7.046], [12.058, 4.057, 8.703]], "Sn": [[14.574, 8.008, 4.071], [13.473, 2.893, 2.709], [12.879, 2.205, 7.006], [0.591, 4.67, 5.848], [1.56, 0.876, 7.944], [0.843, 8.059, 8.817], [14.173, 3.798, 10.227], [12.154, 5.937, 6.946]], "Te": [[3.351, 8.65, 2.13], [2.279, 12.518, 10.74], [4.063, 2.525, 7.43], [7.489, 11.331, 6.485], [7.414, 4.507, 11.875], [11.506, 10.121, 6.039], [11.649, 11.992, 8.313], [6.635, 13.46, 0.402], [6.249, 14.323, 10.98], [13.824, 6.626, 0.445], [13.003, 1.464, 0.017], [10.582, 2.215, 3.108], [2.855, 13.677, 5.719], [6.482, 1.782, 2.072], [9.666, 4.812, 14.756], [0.697, 3.575, 13.576], [0.794, 4.859, 0.924], [0.937, 12.177, 8.031], [1.578, 2.31, 4.396], [3.705, 0.533, 13.895], [4.477, 2.77, 10.478], [1.928, 9.858, 13.566], [2.131, 1.29, 10.808], [9.569, 2.113, 6.201], [5.606, 8.329, 4.166], [10.536, 10.765, 12.213], [6.825, 4.606, 1.878], [6.946, 14.238, 6.982], [11.618, 10.259, 1.515], [13.898, 6.933, 10.875], [8.421, 14.048, 13.518], [10.538, 4.884, 2.282], [14.344, 10.355, 13.046], [4.384, 5.928, 14.046], [5.232, 14.552, 4.541], [6.943, 8.506, 12.488], [3.156, 9.697, 10.775], [10.241, 8.121, 0.328], [9.969, 6.523, 10.512], [5.377, 2.31, 4.821], [4.988, 11.39, 4.786], [5.19, 3.062, 13.23], [7.791, 8.005, 2.317], [6.576, 11.123, 11.469], [8.843, 13.992, 2.43], [13.559, 11.509, 4.691], [10.685, 14.475, 6.898], [6.414, 7.692, 8.387], [2.243, 5.683, 9.89], [11.203, 8.149, 8.622], [12.803, 1.201, 11.135], [3.357, 5.327, 6.981], [14.439, 12.923, 11.874], [9.242, 5.2, 6.121], [1.109, 13.281, 3.116], [2.913, 12.508, 13.726], [11.698, 7.627, 12.9], [4.955, 8.841, 14.723], [7.96, 8.38, 6.055], [11.454, 14.136, 4.118], [9.285, 2.405, 11.738], [9.227, 11.268, 2.848], [12.352, 13.977, 1.058], [14.163, 10.474, 8.931], [11.839, 7.554, 4.424], [7.09, 10.509, 1.009], [14.703, 9.039, 1.438], [8.12, 1.944, 8.657], [4.907, 7.04, 11.075], [9.181, 1.49, 14.378], [14.826, 12.935, 0.592], [1.02, 6.566, 12.459], [2.729, 8.364, 6.525], [3.25, 11.55, 2.188], [8.12, 5.118, 8.657], [8.667, 14.315, 9.471], [4.13, 5.268, 1.626], [0.603, 0.964, 14.747], [14.146, 14.767, 9.303], [3.811, 1.263, 1.401], [4.662, 13.878, 8.637], [4.497, 9.89, 8.065], [14.486, 0.64, 4.353], [11.649, 13.261, 12.487], [8.92, 11.044, 9.861]]}}, "run_times": ["melt and quench on a learned NEP in LAMMPS, and an anneal on PET-MAD-S 1.6, 6 runs (100 atoms): 823 to 995 s each on 4 vCPUs (AMD EPYC).", "r²SCAN+rVV10 relaxation in VASP, 6 runs (100 atoms): 1,017 to 2,514 s each on 16 vCPUs (AMD EPYC, Intel Xeon).", "r²SCAN response to a field in VASP, with no result, 3 runs: 103 to 10,444 s each on 16 vCPUs (AMD EPYC, Intel Xeon).", "r²SCAN+rVV10 elastic constants in VASP, 5 runs (100 atoms): 1,126 to 1,966 s each on 16 vCPUs (AMD EPYC, Intel Xeon).", "HSE06 levels in VASP, 4 runs (100 atoms): 219 to 490 s each on 16 vCPUs (AMD EPYC, Intel Xeon).", "r²SCAN optical spectrum in VASP, 4 runs (100 atoms): 561 to 960 s each on 16 vCPUs (AMD EPYC).", "r²SCAN response to a field in VASP (100 atoms): 15,809 s on 16 vCPUs (AMD EPYC).", "r²SCAN+rVV10 elastic constants in VASP, with no result: 210 s on 16 vCPUs (AMD EPYC)."]}